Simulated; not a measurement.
{"formula": "Ti3Ni4Sb4", "space_group": "I-42m", "property": "orbital make-up of the electronic states", "method": {"name": "r²SCAN, with Löwdin's projections of the states", "program": "our DFT code", "known_error": "In our tests on 61 crystals, our DFT code and VASP agreed within 0.05 eV on a centre and 1 point on a share nine times in ten, but another choice of orbitals often changes a share by 10 to 60% of itself, and typically moves a centre by 0.1 eV, or by 0.3 for an early metal's d and 0.7 for a metal's p."}, "notes": ["Our DFT code projects the states on free atoms' orbitals, made orthogonal by Löwdin's method, and our own script averages over energy, so counts and shares are approximate.", "A shell's centre is the mean energy of the middle 80% of its filled states, over all its element's atoms, and its marks are the means around their 10% and 90% points. Its count includes its share of the bonds, so a formally empty shell has one too.", "Energies are from the valence-band top, and states are counted down to −12 eV, or −17 for Ti 3d, Sb 5s and Sb 5p. A shell may have gaps between its marks, so its centre is a mean and needn't be a level. Weight in a distant band can pull a mark far out, and the centre too.", "The shares of the highest filled and the lowest empty state are means over any states that are degenerate with them. Those within 0.3 eV can differ, since a flatter band nearby can outweigh that state.", "The rest of the states lies in shells that aren't named, such as most elements' outer s, or in no orbital, as between the atoms. Most metals' empty p shells aren't projected on, so their neighbours' counts and shares take in part of that weight.", "These states are calculated without spin–orbit coupling, which would split Sb 5p."], "caution": "The crystal's structure or ground state is in some doubt; see the notes after the results.", "values": {"filled_shells": {"Ti 3d": {"electrons_per_atom": 2.9, "centre_eV": -1.84, "lower_mark_eV": -4.8, "upper_mark_eV": -0.3}, "Ni 3d": {"electrons_per_atom": 8.9, "centre_eV": -2.15, "lower_mark_eV": -3.5, "upper_mark_eV": -1.0}, "Sb 5s": {"electrons_per_atom": 1.6, "centre_eV": -9.81, "lower_mark_eV": -10.7, "upper_mark_eV": -6.4}, "Sb 5p": {"electrons_per_atom": 3.8, "centre_eV": -3.22, "lower_mark_eV": -5.2, "upper_mark_eV": -0.7}}, "shares_within_0.3_eV_of_the_valence_band_top_percent": {"Ti 3d": 52, "Sb 5p": 21, "Ni 3d": 19, "the rest": 7}, "shares_within_0.3_eV_of_the_conduction_band_bottom_percent": {"Ti 3d": 54, "Ni 3d": 30, "Sb 5p": 12, "the rest": 4}, "shares_of_the_highest_filled_state_percent": {"Ti 3d": 49, "Sb 5p": 31, "Ni 3d": 11, "the rest": 9}, "shares_of_the_lowest_empty_state_percent": {"Ti 3d": 47, "Ni 3d": 35, "Sb 5p": 14, "the rest": 4}}, "structure": {"cell": {"a": 5.878, "c": 11.621}, "sites": [["Ti", "2a", 0, 0, 0], ["Ti", "4d", 0, 0.5, 0.25], ["Ni", "8i", 0.236, 0.236, 0.1295], ["Sb", "4c", 0, 0.5, 0], ["Sb", "4e", 0, 0, 0.2641]], "relaxed_in": "r²SCAN", "starting_structure": "a calculated one from the Open Quantum Materials Database"}, "ground_state": {"method": "r²SCAN", "program": "our DFT code", "energy_above_hull_meV_per_atom": 0, "magnetic_order": "none"}, "notes_on_the_results": {"notes": ["The remaining notes are on the crystal's structure and ground state.", "Without spin–orbit coupling, a narrow gap in r²SCAN of a compound of Sb, Te, Hg or Tl can be too wide as well as too narrow."]}, "run_times": {"this_property": ["Our DFT code, r²SCAN single point with density of states (11 atoms, 6×6×6 k-mesh, 11×11×11 k-mesh for the density of states): 32 s on 16 vCPUs (AMD EPYC)."]}}